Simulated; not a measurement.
{"material": "amorphous SiO₂/largely crystalline HfO₂ with an oxide layer of 50% Ba and 50% Yb", "family": "dipole layers between amorphous silica and largely crystalline hafnia", "design": {"dopant": "Ba", "codopant": "Yb", "share": 50}, "added_cations_1e14_per_cm2": {"Ba": 3.63, "Yb": 3.63}, "method": "Learned potentials made this structure. NEP89 quenched the two films, and PET-MAD relaxed them, and then, with every mass set to 25 u, melted the middle of the stack at 5000 K, held it at 3200 K for 4.5 ps, cooled it to 1400 K in 9 ps and then to 100 K, and relaxed it. r²SCAN in VASP at 420 eV (PAW, Γ point, dipole correction) then relaxed it for up to 12 steps, towards 0.12 eV/Å. Atoms tagged 0 stayed where the potentials put them, and those tagged 2 moved as one body. A threshold shift is the vacuum step of a blank, which is the same stack with a layer of HfO₂, less this stack's. The learned potential is poor for open 4f shells, so it melted Lu in place of Yb, and only the DFT relaxation tells the two apart. There Yb is trivalent, with its 4f electrons held in the core, so their levels are left out of the gap. Our DFT code has no PAW file of Eu, Gd or Yb with 4f in the core, so VASP calculated these cells. The undoped ones are our DFT code's.", "check_against_measurements": "This method missed its check: for six elements, differences between mean shifts were 0.32 V off, where 0.25 was allowed and predicting no change gives 0.44. That supports a large change's direction, and not its size. The other quantities are unchecked. No measured shift was compared for Ba. No measured shift was compared for Yb.", "limits": "There is no silicon channel, gate metal or fixed charge, and the layer was put at the interface by hand. The potentials have no explicit long-range electrostatics. PET-MAD's energies favour large dipoles more than r²SCAN's do, so it probably exaggerates differences between layers. The slab's free faces can set its gap. The melt's height is fixed by an assumed volume for each oxide, which the added thickness mostly repeats.", "note": "This is one small glass. Its step scatters from glass to glass by 0.6 to 1.2 V, depending on the layer, so only the mean of many is a prediction. A state's shares are of its weight inside VASP's PAW spheres, and another division would give other shares.", "zero_of_the_shifts": "The blank only adds HfO₂ to HfO₂, which should shift nothing, yet its vacuum step lies 0.26 ± 0.05 V from that of the stack with no layer, for an unknown cause. So the zero of these shifts is unsure by about that much, and those from the blank were mostly more negative than the measured ones.", "threshold_shift_of_all_cells_V": {"mean": -0.922, "standard_error": 0.08, "cells": 127, "mean_from_the_stack_with_no_layer": -0.654}, "r2SCAN": {"vacuum_step_hafnia_less_silica_eV": 2.025, "slab_gap_eV": 3.245, "highest_filled_state_shares": {"Si": 0.0, "O": 0.94, "Hf": 0.06, "Yb": 0.0, "Ba": 0.0}, "lowest_empty_state_shares": {"Si": 0.38, "O": 0.56, "Hf": 0.03, "Yb": 0.02, "Ba": 0.02}, "threshold_shift_V": -2.421, "largest_force_left_eV_per_angstrom": 0.086, "dopants": {"Ba": {"effective_coordination_number": 6.28, "oxygen_bond_angstrom": 2.724, "share_of_its_oxygens_on_Si": 0.64, "share_of_its_oxygens_on_Hf": 0.55}, "Yb": {"effective_coordination_number": 4.9, "oxygen_bond_angstrom": 2.152, "share_of_its_oxygens_on_Si": 0.59, "share_of_its_oxygens_on_Hf": 0.47}}, "Si_O_Si_bridges": 40, "oxygens_on_one_Si": 16, "O_O_bonds": 0}, "structure_from_the_learned_potentials": {"cell_angstrom": [10.5, 10.5, 30.0], "elements": "Si O O Si Si Si Si O O Si Si O Si O O O O O O Si O O Si O O O O Si O Si O Si O O O O O O Si O O O Si O Si O Si Si O Si O Si Si O O Si O O O O O O O Si O Si O O O O O O O O O O Hf O O O O O O Hf Hf O Hf Hf Hf Hf O Hf O O Hf Hf Hf O O O O O O Hf Hf O O O O O O O Hf O O Hf O O O O O Hf O Hf O O O O O O O Hf O Hf O Hf Hf O O O Hf O Hf Hf O O O Yb O O O Yb Yb Ba Yb Ba O O O Ba Ba O", "tags": "111001111100101010001101100110101000101010111000011100101001101101110101111211211211111112111211211121221121112122111221211122121221121121112211111111111111111111", "positions_angstrom": [[3.103, 9.696, 14.793], [3.211, 5.296, 10.098], [3.296, 6.782, 12.348], [3.596, 3.694, 6.457], [5.059, 10.08, 8.277], [8.118, 2.118, 11.593], [0.084, 9.968, 14.052], [10.262, 9.788, 12.374], [8.041, 1.768, 15.665], [9.634, 5.201, 13.798], [6.963, 6.134, 8.044], [6.933, 4.547, 8.335], [0.045, 0.426, 11.198], [4.485, 0.013, 5.067], [7.656, 2.525, 13.069], [4.47, 0.942, 7.581], [1.868, 4.503, 12.245], [0.477, 1.61, 7.724], [4.698, 9.013, 7.129], [1.615, 8.083, 6.916], [4.885, 3.21, 12.259], [10.015, 5.784, 9.242], [4.222, 6.594, 6.41], [7.368, 0.804, 10.954], [7.89, 3.441, 10.658], [10.227, 4.294, 7.066], [6.672, 10.283, 8.444], [6.056, 10.331, 10.864], [0.224, 1.056, 14.305], [5.058, 1.201, 6.064], [5.734, 2.811, 14.734], [3.952, 9.093, 5.665], [10.194, 10.48, 9.646], [4.401, 7.62, 5.129], [2.312, 8.982, 5.707], [0.42, 6.954, 6.844], [10.292, 3.754, 14.186], [8.428, 6.353, 7.342], [2.994, 3.919, 9.291], [5.656, 6.439, 7.152], [1.533, 0.93, 11.481], [4.059, 3.789, 8.005], [2.414, 5.783, 11.489], [3.291, 2.618, 10.221], [7.154, 3.238, 9.22], [4.502, 2.638, 5.613], [7.608, 0.792, 7.545], [0.862, 3.185, 7.541], [8.03, 2.126, 8.416], [7.277, 7.408, 10.863], [8.076, 5.218, 14.217], [10.042, 6.307, 10.81], [9.959, 5.845, 7.582], [2.048, 3.235, 6.441], [8.911, 7.499, 10.872], [10.395, 0.1, 7.978], [6.82, 7.103, 9.332], [1.39, 3.783, 8.968], [3.802, 5.15, 5.809], [4.787, 9.778, 9.821], [4.931, 0.874, 11.561], [8.996, 0.065, 7.116], [9.72, 5.365, 12.11], [4.72, 2.406, 10.898], [0.916, 9.347, 7.717], [7.037, 1.835, 14.488], [5.752, 2.564, 9.668], [6.636, 8.902, 11.327], [6.688, 1.162, 6.228], [1.11, 6.762, 10.976], [2.917, 7.122, 7.325], [6.678, 6.387, 11.899], [4.049, 10.322, 21.146], [9.724, 2.412, 19.815], [6.524, 8.411, 20.963], [6.798, 0.202, 24.933], [4.423, 1.511, 13.76], [0.364, 0.894, 17.378], [8.728, 5.978, 23.293], [0.724, 6.223, 19.67], [3.622, 1.909, 18.158], [9.992, 3.938, 22.552], [9.063, 5.055, 20.076], [6.859, 10.301, 20.154], [10.204, 7.537, 16.333], [8.865, 10.079, 20.515], [0.07, 4.323, 18.765], [5.177, 6.887, 20.34], [0.285, 2.302, 21.539], [5.326, 5.778, 23.803], [9.182, 7.48, 21.129], [5.597, 2.27, 22.051], [6.288, 3.626, 18.403], [3.638, 9.37, 23.761], [3.276, 0.483, 19.484], [10.392, 5.826, 21.838], [7.665, 7.556, 22.587], [1.628, 0.893, 20.651], [6.653, 1.851, 20.339], [5.327, 10.11, 18.793], [6.71, 4.78, 24.777], [4.085, 7.258, 18.577], [0.43, 7.479, 23.057], [5.558, 9.821, 23.743], [9.947, 10.303, 18.737], [3.278, 7.613, 21.129], [7.472, 2.645, 22.844], [6.139, 6.113, 21.998], [3.806, 4.243, 16.994], [9.399, 6.059, 17.474], [2.05, 2.441, 22.678], [2.76, 9.494, 18.322], [2.802, 0.513, 22.506], [6.124, 7.849, 23.913], [9.62, 9.076, 14.978], [8.679, 6.851, 19.2], [4.096, 5.098, 20.195], [6.444, 0.234, 22.126], [4.684, 4.065, 22.78], [6.324, 8.063, 16.652], [3.572, 6.51, 24.305], [2.94, 4.044, 21.671], [1.423, 7.399, 17.197], [4.726, 8.743, 17.436], [8.607, 9.236, 23.204], [9.951, 0.77, 22.648], [1.042, 3.691, 17.092], [8.963, 2.365, 24.882], [8.989, 3.544, 17.57], [1.899, 5.604, 22.271], [4.518, 1.256, 23.33], [7.914, 2.525, 18.882], [1.376, 3.714, 20.302], [8.24, 0.894, 23.764], [9.324, 8.564, 17.975], [10.246, 9.255, 21.935], [8.364, 4.021, 23.978], [6.762, 6.535, 19.083], [0.68, 9.008, 19.989], [4.073, 2.524, 20.639], [2.522, 7.637, 23.061], [1.517, 9.568, 22.809], [4.416, 3.666, 18.781], [2.036, 7.715, 19.18], [3.87, 9.985, 13.378], [8.019, 0.616, 18.417], [5.292, 5.86, 14.513], [2.66, 2.515, 16.429], [10.435, 6.347, 14.65], [3.77, 8.482, 15.596], [1.586, 9.297, 14.339], [6.253, 4.748, 13.169], [9.985, 2.368, 16.038], [6.321, 8.247, 14.159], [1.126, 2.671, 12.898], [6.739, 5.342, 16.572], [2.82, 2.661, 14.198], [9.694, 1.791, 11.571], [3.493, 0.596, 15.541], [2.836, 5.865, 14.976], [2.606, 8.992, 11.375], [6.28, 0.491, 14.005]]}, "structure_after_r2SCAN": {"cell_angstrom": [10.5, 10.5, 30.0], "elements": "Si O O Si Si Si Si O O Si Si O Si O O O O O O Si O O Si O O O O Si O Si O Si O O O O O O Si O O O Si O Si O Si Si O Si O Si Si O O Si O O O O O O O Si O Si O O O O O O O O O O Hf O O O O O O Hf Hf O Hf Hf Hf Hf O Hf O O Hf Hf Hf O O O O O O Hf Hf O O O O O O O Hf O O Hf O O O O O Hf O Hf O O O O O O O Hf O Hf O Hf Hf O O O Hf O Hf Hf O O O Yb O O O Yb Yb Ba Yb Ba O O O Ba Ba O", "tags": "111001111100101010001101100110101000101010111000011100101001101101110101111211211211111112111211211121221121112122111221211122121221121121112211111111111111111111", "positions_angstrom": [[3.295, 9.569, 14.665], [3.239, 5.338, 10.039], [3.304, 6.712, 12.358], [3.596, 3.694, 6.457], [5.059, 10.08, 8.277], [8.167, 2.098, 11.578], [0.239, 9.837, 13.97], [10.348, 9.686, 12.301], [8.179, 1.631, 15.593], [9.776, 5.118, 13.738], [6.963, 6.134, 8.044], [6.933, 4.547, 8.335], [0.074, 0.353, 11.153], [4.485, 0.013, 5.067], [7.744, 2.532, 13.057], [4.47, 0.942, 7.581], [1.871, 4.415, 12.076], [0.477, 1.61, 7.724], [4.698, 9.013, 7.129], [1.615, 8.083, 6.916], [5.034, 3.223, 12.205], [10.032, 5.768, 9.223], [4.222, 6.594, 6.41], [7.367, 0.811, 10.948], [7.93, 3.428, 10.645], [10.227, 4.294, 7.066], [6.672, 10.283, 8.444], [6.07, 10.317, 10.89], [0.368, 0.932, 14.193], [5.058, 1.201, 6.064], [5.817, 2.647, 14.723], [3.952, 9.093, 5.665], [10.158, 10.441, 9.612], [4.401, 7.62, 5.129], [2.312, 8.982, 5.707], [0.42, 6.954, 6.844], [10.372, 3.631, 14.07], [8.428, 6.353, 7.342], [2.997, 3.934, 9.297], [5.656, 6.439, 7.152], [1.573, 0.86, 11.358], [4.059, 3.789, 8.005], [2.429, 5.755, 11.454], [3.316, 2.644, 10.232], [7.172, 3.242, 9.221], [4.502, 2.638, 5.613], [7.608, 0.792, 7.545], [0.862, 3.185, 7.541], [8.03, 2.126, 8.416], [7.324, 7.411, 10.83], [8.226, 5.227, 14.176], [10.08, 6.298, 10.788], [9.959, 5.845, 7.582], [2.048, 3.235, 6.441], [8.958, 7.5, 10.818], [10.395, 0.1, 7.978], [6.83, 7.121, 9.306], [1.39, 3.783, 8.968], [3.802, 5.15, 5.809], [4.806, 9.76, 9.818], [4.928, 0.889, 11.507], [8.996, 0.065, 7.116], [9.766, 5.328, 12.05], [4.764, 2.43, 10.869], [0.916, 9.347, 7.717], [7.154, 1.729, 14.436], [5.764, 2.563, 9.615], [6.687, 8.891, 11.293], [6.688, 1.162, 6.228], [1.145, 6.755, 10.931], [2.917, 7.122, 7.325], [6.762, 6.356, 11.846], [4.226, 10.072, 20.986], [9.906, 2.098, 19.691], [6.7, 8.148, 20.802], [6.981, -0.079, 24.777], [4.561, 1.403, 13.678], [0.471, 0.663, 17.237], [8.911, 5.698, 23.136], [0.974, 5.949, 19.453], [3.762, 1.722, 18.007], [10.175, 3.657, 22.395], [9.314, 4.826, 19.938], [7.051, 10.039, 20.018], [10.381, 7.358, 16.258], [9.038, 9.788, 20.39], [0.289, 4.068, 18.663], [5.375, 6.618, 20.208], [0.469, 2.024, 21.412], [5.509, 5.498, 23.646], [9.377, 7.2, 20.996], [5.787, 1.992, 21.915], [6.489, 3.33, 18.25], [3.821, 9.089, 23.604], [3.47, 0.285, 19.346], [10.568, 5.544, 21.722], [7.848, 7.276, 22.43], [1.804, 0.634, 20.478], [6.86, 1.59, 20.208], [5.505, 9.941, 18.647], [6.893, 4.499, 24.62], [4.302, 7.047, 18.456], [0.613, 7.198, 22.9], [5.741, 9.54, 23.586], [10.144, 10.089, 18.652], [3.475, 7.339, 20.986], [7.655, 2.364, 22.687], [6.314, 5.847, 21.85], [4.038, 4.106, 16.931], [9.567, 5.866, 17.318], [2.233, 2.161, 22.521], [2.956, 9.268, 18.217], [2.985, 0.232, 22.349], [6.307, 7.568, 23.756], [9.79, 8.922, 14.884], [8.894, 6.621, 19.069], [4.3, 4.831, 20.068], [6.626, -0.047, 21.969], [4.867, 3.784, 22.623], [6.508, 7.9, 16.6], [3.754, 6.229, 24.148], [3.127, 3.77, 21.537], [1.615, 7.23, 17.054], [4.887, 8.568, 17.348], [8.79, 8.955, 23.048], [10.134, 0.489, 22.492], [1.224, 3.486, 16.938], [9.146, 2.085, 24.726], [9.194, 3.322, 17.5], [2.082, 5.324, 22.114], [4.701, 0.975, 23.173], [8.105, 2.239, 18.751], [1.555, 3.447, 20.181], [8.423, 0.613, 23.607], [9.528, 8.348, 17.874], [10.43, 8.971, 21.806], [8.547, 3.74, 23.821], [6.987, 6.252, 18.984], [0.869, 8.725, 19.865], [4.266, 2.247, 20.49], [2.704, 7.356, 22.904], [1.7, 9.288, 22.652], [4.638, 3.411, 18.678], [2.241, 7.481, 19.073], [4.076, 9.86, 13.258], [8.214, 0.339, 18.297], [5.458, 5.795, 14.452], [2.906, 2.446, 16.282], [10.662, 6.229, 14.535], [3.96, 8.376, 15.491], [1.773, 9.208, 14.176], [6.423, 4.712, 13.113], [10.162, 2.184, 15.951], [6.676, 8.161, 14.18], [1.227, 2.58, 12.805], [6.889, 5.156, 16.526], [2.955, 2.552, 14.025], [9.73, 1.719, 11.538], [3.66, 0.49, 15.388], [3.021, 5.822, 14.991], [2.677, 8.931, 11.364], [6.455, 0.402, 13.82]]}, "run_times": ["melt and quench of 2 cells with the learned potential PET-MAD, 64 runs (162 atoms): 2,030 to 5,521 s each on 4 vCPUs (AMD EPYC, Intel Xeon).", "r²SCAN relaxation in VASP, 128 runs (162 atoms): 865 to 6,816 s each on 16 vCPUs (AMD EPYC, Intel Xeon).", "HSE06 single point in VASP, 4 runs (162 atoms): 1,138 to 2,024 s each on 16 vCPUs (AMD EPYC, Intel Xeon)."]}